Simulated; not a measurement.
{"formula": "EuMn2O3", "space_group": "P-3m1", "property": "magnetic ground state among collinear orders", "method": {"name": "r²SCAN+U (U = 1.7 eV on Mn)", "program": "dft", "known_error": "On oxides and halides with a U in our tests, it told rightly whether a magnet has a net moment or is an antiferromagnet in 158 of 184, missed measured ordered moments by 0.3 μB on average, and gave an order to 10 of 11 that really have none. Its competing phases and elements may have used any of our builds. Put on one zero, their energies agreed within 0.13 meV per atom in nine of ten, but about one magnetic run in fifty ended in another state."}, "notes": ["The moments are spins alone, and a site's is that within a sphere whose radius is about 0.4 of its atom's shortest bond.", "A label such as O2 counts that element's sites, in the structure's order.", "r²SCAN can make the volume of a compound of divalent Eu 5% too small."], "caution": "Some of these results are doubtful; see the notes after them.", "values": {"magnetic_order": "antiferromagnetic", "kind_of_order_is_decided_in_this_method": true, "net_moment_μB_per_formula_unit": 0.0, "site_moments_μB": {"Eu": [6.57, -6.57], "Mn": [4.28, -4.28], "O2": [0.13, -0.13]}, "list_of_orders": [{"order": "the ground state's order (spins opposed in all of the Mn–Mn pairs at 3.13 Å, all at 4.55 Å, none at 5.93 Å and all of the Eu–Mn pairs at 3.39 Å)", "energy_meV_per_magnetic_atom": -69}, {"order": "Eu opposed to Mn (spins opposed in none of the Mn–Mn pairs at 3.13 Å, none at 4.55 Å, none at 5.93 Å and all of the Eu–Mn pairs at 3.39 Å)", "energy_meV_per_magnetic_atom": -49}, {"order": "spins opposed in all of the Mn–Mn pairs at 3.13 Å, all at 4.55 Å, all at 5.93 Å and half of the Eu–Mn pairs at 3.39 Å", "energy_meV_per_magnetic_atom": -47}, {"order": "parallel spins", "energy_meV_per_magnetic_atom": 0}]}, "structure": {"cell": {"a": 3.3, "c": 7.956}, "sites": [["Eu", "1a", 0, 0, 0], ["Mn", "2d", "1/3", "2/3", 0.3469], ["O", "1b", 0, 0, 0.5], ["O", "2d", "1/3", "2/3", 0.807]], "relaxed_in": "r²SCAN+U (U = 1.7 eV on Mn)", "starting_structure": "a calculated one from the Open Quantum Materials Database"}, "ground_state": {"method": "r²SCAN+U", "program": "dft", "energy_above_hull_meV_per_atom": 100}, "notes_on_the_results": {"notes": ["By their coarse meshes of k-points, the list's energies can be several meV off.", "Another structure of this formula, one built by analogy in space group Immm, lies 33 meV per atom below the crystal.", "The lowest calculated mixture of competing phases rests on the fitted energy of Mn, with which that metal's compounds are usually off by 0.1 eV for each of its atoms, and seldom by over 0.3. Alloys and other metal-rich compounds of Mn are left out in r²SCAN+U, and one of them might lower the mixture.", "Mn spins are opposed in all of the Mn–Mn pairs at 3.09 Å and in none at 3.30 Å. Eu spins are parallel out to 6.60 Å, and opposed in all of the Eu–Eu pairs at 7.96 Å and in all at 8.61 Å. The spins form alternating (001) layers, 2.4 to 2.8 Å apart. The pairs of Mn spins that O bridges at over 140° are Mn–O–Mn at 4.52 Å (180°), all opposed.", "This is the lowest state found from 11 collinear starts. The list's distances and energies, per Eu or Mn atom, are from rougher runs with fewer k-points, on the structure relaxed from parallel spins. With the two compared states relaxed and with the full k-points, this state lies 75 meV per Eu or Mn atom below parallel spins. The list leaves out further states, from −26 up.", "The electrons with a U may settle in several states, and this is the lowest that a search found in this cell.", "r²SCAN puts europium's filled 4f states too high, which often closes a gap. In that functional the crystal's electrons nearly fill whole bands, so the real one may well be a semiconductor."]}}